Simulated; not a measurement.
{"formula": "CuGaO2", "space_group": "R-3m", "property": "the optical frequencies, with the atoms that move in each", "method": {"name": "lattice dynamics at Γ, starting from the crystal as relaxed in r²SCAN", "program": "our DFT code", "run_in": "r²SCAN", "as_run": ["Our DFT code calculated the vibrations at Γ by perturbation theory in r²SCAN, for the relaxed crystal."], "in_general": "The harmonic frequencies at the zone centre of the primitive cell are calculated in the ground state's own method and magnetic order, for a metal or an insulator. They leave out the longitudinal shift, anharmonicity and the rest of the zone, so they can't show that a crystal is stable. Against 15 or more crystals' measurements, r²SCAN's and HSE06's highest frequency was typically 2 or 3% off, more if soft. Our DFT code gives the force constants, or VASP the forces on displaced atoms, from which our own scripts take them. The scripts impose the crystal's symmetry and the acoustic sum rule, and find the modes."}, "notes": ["Our DFT code calculated the vibrations at Γ by perturbation theory in r²SCAN, for the relaxed crystal."], "structure": {"cell": {"a": 2.966, "c": 17.148}, "sites": [["Cu", "3a", 0, 0, 0], ["Ga", "3b", 0, 0, 0.5], ["O", "6c", 0, 0, 0.1079]], "relaxed_in": "r²SCAN", "starting_structure": "a calculated one from the Materials Project"}, "values": {"lowest_optical_vibration_at_Γ_in_cm⁻¹": 133, "highest_vibration_at_Γ_without_the_longitudinal_shift_in_cm⁻¹": 726}, "notes_on_the_results": {"notes": ["Optical vibrations at Γ in cm⁻¹, each with the element that has the largest share of its kinetic energy: 133 (×2, 60% Cu), 349 (52% Ga), 371 (×2, 100% O), 388 (×2, 76% O), 622 (80% O), 726 (100% O). In a polar crystal these are the transverse frequencies.", "Each element's frequency in cm⁻¹, if one of its atoms moved in every primitive cell, all in step, with the other atoms held, as a root mean square over sites and directions: Cu 215, Ga 236 and O 473. That leaves out the forces between an atom and its own copies, the nearest 3.0 Å away, so an atom that moved alone could be far faster. The root mean square of all the frequencies at Γ, with the three acoustic ones as zero, is 370 cm⁻¹."]}, "run_times": {"this_calculation": ["Our DFT code, r²SCAN DFPT Γ-point phonons with their ground state (4 atoms, 432 k-points): 4.7 min on 4 vCPUs (Intel Xeon)."]}}